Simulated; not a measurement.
{"formula": "C3H7KN8O4", "space_group": "P-1", "property": "relaxed structure and formation energy", "method": {"name": "r²SCAN+rVV10", "program": "dft", "known_error": "On molecular and organic crystals with hydrogen in our tests, none with a Hubbard U, it put 14 formation energies 0.1 eV per atom below their measured enthalpies, and made volumes 5% too small, on average. Its competing phases and elements may have used any of our builds. Put on one zero, their energies agreed within 0.13 meV per atom in nine of ten, but about one magnetic run in fifty ended in another state."}, "notes": ["A learned potential took the relaxation's first steps, and DFT finished it. No distortion of lower symmetry was looked for, except any that an order of spins or orbitals brings, so the crystal may be unstable against one.", "The hull is built from a list of measured and predicted phases of these elements, in the same method. Most of those were relaxed by a learned potential and then loosely by DFT, which in a few left the potential's cell as it was.", "The formation energy leaves out zero-point energy, which matters with so much hydrogen, and in our tests those of compounds rich in N–H bonds lay 0.06 to 0.19 eV per atom below their measured enthalpies.", "An organic compound can lie far above the hull and still keep, since its bonds change only over high barriers.", "The groups are judged by their atoms' distances, and leave out bonds to metals.", "A label such as C1 counts that element's sites, in the structure's order.", "The formation energy is relative to bcc K, graphite, O₂ molecules, N₂ molecules and H₂ molecules.", "Our list of phases has no other structure of this formula, so none was compared.", "The gap in r²SCAN+rVV10 is typically 20 to 30% too narrow, by our tests."], "values": {"formation_energy_eV_per_atom": -0.419, "energy_above_hull_meV_per_atom": 278, "cohesive_energy_eV_per_atom": 4.34, "band_gap_eV": 3.36, "gap_is_direct": true, "least_direct_gap_eV": 3.36, "density_g_per_cm3": 1.85, "volume_Å3_per_atom": 10.08, "magnetic_order": "none", "covalent_groups_of_non_metals_per_formula_unit": {"C3H3N8O2": 1, "H2O": 2}, "dimensions_of_bonding": 2, "is_polar": false, "nearest_neighbours_Å": {"O–H": 0.97, "N–H": 1.02, "C–O": 1.23, "O–N": 1.29, "C–N": 1.31, "N–N": 1.32, "K–O": 2.68}, "neighbours": {"K": "4 O at 2.68 to 2.80 Å and 4 N at 2.89 to 3.06 Å", "C1": "1 O at 1.23 Å and 2 N at 1.36 and 1.39 Å", "C2 and C3": "2 N at 1.31 to 1.37 Å and 1 C at 1.44 Å", "O1": "1 C at 1.23 Å and 1 K at 2.68 Å", "O2": "2 H at 0.97 and 0.98 Å (106° apart) and 2 K at 2.71 and 2.80 Å (K–O–K 98°)", "O3": "2 H at 0.98 Å (103° apart) and 1 K at 2.78 Å", "O4": "1 N at 1.29 Å", "N1": "1 H at 1.03 Å, 1 C at 1.36 Å and 1 N at 1.36 Å (C–N–N 113°)", "N2, N5 and N6": "1 C at 1.31 to 1.34 Å, 1 N at 1.33 to 1.36 Å (C–N–N 101 to 106°) and 1 K at 2.89 to 3.06 Å", "N3": "2 C at 1.37 and 1.39 Å and 1 N at 1.40 Å", "N4": "2 H at 1.02 and 1.03 Å (105° apart), 1 N at 1.40 Å and 1 K at 2.99 Å", "N7": "2 N at 1.32 and 1.33 Å (106° apart)", "N8": "1 O at 1.29 Å and 2 N at 1.32 and 1.33 Å", "H1": "1 N at 1.03 Å, facing 1 O at 1.75 Å (N–H···O 163°)", "H2": "1 N at 1.03 Å, facing 1 O at 1.96 Å (N–H···O 154°)", "H3": "1 O at 0.97 Å, facing 1 N at 1.96 Å (O–H···N 167°)", "H4 and H5": "1 O at 0.98 Å, facing 1 O at 1.80 to 1.82 Å (O–H···O 163 to 173°)", "H6": "1 N at 1.02 Å, facing 1 N at 2.36 Å (N–H···N 149°)", "H7": "1 O at 0.98 Å, facing 1 O at 1.75 Å (O–H···O 174°)"}, "lowest_mixture_of_other_formulas": [{"formula": "NH4CH2O2N", "space_group": "Ibam", "share_of_atoms": 0.508, "formation_energy_eV_per_atom": -0.731, "structure_is_from": "the Materials Project"}, {"formula": "N2", "space_group": "P4_2/mnm", "share_of_atoms": 0.206, "formation_energy_eV_per_atom": -0.047, "structure_is_from": "the Materials Project"}, {"formula": "K2C3O3N3H", "space_group": "Cmcm", "share_of_atoms": 0.196, "formation_energy_eV_per_atom": -1.063}, {"formula": "KHCO3", "space_group": "P-1", "share_of_atoms": 0.065, "formation_energy_eV_per_atom": -1.664, "structure_is_from": "the Materials Project"}, {"formula": "C", "share_of_atoms": 0.025}], "energy_above_that_mixture_meV_per_atom": 278}, "structure": {"cell": {"a": 6.381, "b": 8.291, "c": 9.517, "alpha": 101.2, "beta": 108.54, "gamma": 93.87}, "sites": [["K", "2i", 0.2129, 0.1562, 0.2019], ["C", "2i", 0.1224, 0.5865, 0.3543], ["C", "2i", 0.2122, 0.8577, 0.4579], ["C", "2i", 0.2968, 0.0158, 0.5647], ["O", "2i", 0.1021, 0.4347, 0.3393], ["O", "2i", 0.2317, 0.9378, 0.9435], ["O", "2i", 0.2556, 0.3925, 0.0374], ["O", "2i", 0.4528, 0.7181, 0.1036], ["N", "2i", 0.0626, 0.6798, 0.2493], ["N", "2i", 0.1127, 0.8462, 0.3119], ["N", "2i", 0.2215, 0.7042, 0.4898], ["N", "2i", 0.3251, 0.666, 0.6302], ["N", "2i", 0.289, 0.1585, 0.5183], ["N", "2i", 0.3943, 0.0391, 0.7157], ["N", "2i", 0.3838, 0.2785, 0.6425], ["N", "2i", 0.4449, 0.2037, 0.7572], ["H", "2i", 0.037, 0.3608, 0.8638], ["H", "2i", 0.201, 0.6471, 0.6745], ["H", "2i", 0.3017, 0.9596, 0.8708], ["H", "2i", 0.3151, 0.8582, 0.9936], ["H", "2i", 0.3137, 0.5106, 0.0771], ["H", "2i", 0.3738, 0.5519, 0.6059], ["H", "2i", 0.3645, 0.3489, 0.992]], "relaxed_in": "r²SCAN+rVV10", "before_relaxation": {"source": "a calculated one from the Materials Cloud three-dimensional crystals database, as copied in the data set Massive Atomic Diversity", "space_group": "P-1", "cell": {"a": 6.701, "b": 8.198, "c": 9.494, "alpha": 100.55, "beta": 109.09, "gamma": 94.81}, "sites": [["K", "2i", 0.209, 0.1627, 0.2017], ["C", "2i", 0.1094, 0.5895, 0.3527], ["C", "2i", 0.2148, 0.8617, 0.4628], ["C", "2i", 0.3087, 0.0196, 0.5712], ["O", "2i", 0.0795, 0.4343, 0.333], ["O", "2i", 0.2227, 0.9367, 0.9421], ["O", "2i", 0.2618, 0.387, 0.0243], ["O", "2i", 0.4433, 0.7142, 0.0932], ["N", "2i", 0.0507, 0.6891, 0.2507], ["N", "2i", 0.1108, 0.855, 0.3171], ["N", "2i", 0.2179, 0.704, 0.4906], ["N", "2i", 0.3176, 0.6608, 0.6285], ["N", "2i", 0.3208, 0.1643, 0.5247], ["N", "2i", 0.3948, 0.0428, 0.724], ["N", "2i", 0.4162, 0.284, 0.6497], ["N", "2i", 0.4594, 0.2079, 0.7658], ["H", "2i", 0.0594, 0.3492, 0.8636], ["H", "2i", 0.1994, 0.6413, 0.6751], ["H", "2i", 0.2912, 0.9639, 0.8698], ["H", "2i", 0.3045, 0.8542, 0.9908], ["H", "2i", 0.3156, 0.5096, 0.0631], ["H", "2i", 0.3624, 0.5445, 0.6033], ["H", "2i", 0.3752, 0.3438, 0.9872]]}}, "notes_on_the_results": {"notes": ["The strongest bonds, judged by their lengths, form layers, and the shortest contact between those is O–H at 1.75 Å. Between atoms other than H it is O–O at 2.73 Å.", "No moments survive from a start with parallel spins.", "The band gap is direct, at the zone-boundary point k = (0, 0.5, −0.5). The conduction bands are as low at a point near k = (0.17, −0.1, 0.39), to within 0.01 eV. Here k is in the reciprocal axes of the conventional cell."]}, "run_times": {"relaxation_and_ground_state": ["The learned potential PET-MAD, first guess at the structure, which DFT may not use (46 atoms): 23 s on 4 vCPUs (AMD EPYC).", "r²SCAN+rVV10 single point (46 atoms, 24 k-points, spin-polarised): 14 s on 16 vCPUs (AMD EPYC).", "r²SCAN+rVV10 relaxation, 2 runs (46 atoms): 14 s (96 k-points, 2 steps) and 20 s (24 k-points, 15 steps) on 16 vCPUs (AMD EPYC).", "r²SCAN+rVV10 single point with band energies, 2 runs (46 atoms, 24 k-points): 10 s (bands at 23 k-points) and 20 s (bands at 68 k-points) on 16 vCPUs (AMD EPYC).", "Together these used 22 vCPU-minutes."]}}